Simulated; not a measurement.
{"fragment": "CH2C", "formula": "C2H2", "face": "Ir(211)", "about": "Part of a network of reactions for the thermal atomic layer deposition of Ir on itself. The slab was cut from the crystal at rev-vdW-DF2's lattice (a = 3.859 Å), and is 8.5 Å thick, with its lowest 50% of atoms held. It has (111) terraces three atoms wide, between (100) steps. In rev-vdW-DF2's tests of this slab with Cl, CO and an adatom, a finer k-mesh than the energies' moved an energy of adsorption by up to 0.008 eV (0.4%), a wider cell (where the site was the same) by 0.009 eV (0.5%), and more held layers by 0.02 eV (1.2%), where the percentages are of those energies' mean size.", "method": "Plane-wave PAW DFT. rev-vdW-DF2 made the structures and vibrations, from starts that learned potentials proposed, and r²SCAN+rVV10, optB88-vdW and RPBE are single points on those structures. optB88-vdW is close kin to rev-vdW-DF2, so their agreement shows little, and RPBE has no dispersion, so it binds large fragments too weakly. A star marks what is adsorbed. Each fragment is alone in its cell on a clean face, where a film that grows is crowded and rough. Energies are electronic, with no zero-point energy unless they say so. The slab is Ir72, with its lowest 36 atoms held, in a cell of 1.09 nm² by 25 Å, with a dipole correction. Its k-mesh is 2×2 shifted for structures and 3×3 shifted for energies, which are extrapolated from a Gaussian smearing of 0.2 eV. Each energy had a search for lower electronic states. rev-vdW-DF2's also tested for a magnet, and the other methods have spin only where it found one. Free molecules and solids were relaxed in rev-vdW-DF2 too, in cells and meshes of their own, and each method has one cutoff for them and the slab. Atoms count as bonded within 1.22 times the sum of their covalent radii plus 0.1 Å, and hollows of different stacking aren't told apart. Wavenumbers are with the slab held still, so by the reduced mass the stretch of a bond to one of its atoms is too low, by up to about half where that atom is much the lighter.", "search": "The learned potential PET-MAD relaxed 40 starts, which were made by docking it at random sites. It then tried 16 changes to the lowest. Another learned potential relaxed 96 more starts. DFT relaxed 5 of the proposed structures.", "known_errors": ["Against 9 binding energies of H, O and small molecules on Ru, Rh and Ir, derived from measurements, the mean absolute error was 0.33 eV (29% of the mean size) in rev-vdW-DF2, 0.49 (43%) in r²SCAN+rVV10, 0.33 (29%) in optB88-vdW and 0.29 (25%) in RPBE. In rev-vdW-DF2, all of them were too strong. RPBE's error is mostly that of NH₃ and two alkanes, which it binds too weakly or not at all. In rev-vdW-DF2, 7 differences between them of over 0.2 eV (0.61 on average) were 25% off, and 100% had the right sign. So rev-vdW-DF2 missed our pass mark (0.2 eV and 25%, with differences under 50% off and 85% right in sign). Trends between faces are barely tested. No measured case had a halogen, a precursor or a large ligand, or was on Mo or a compound.", "A random 75 early fragments were searched again, about three times as hard and from another seed. In rev-vdW-DF2 that found a state over 0.1 eV lower (3% of a mean formation energy) in 6 of them, by at most 0.8 eV. The larger ones among them had had about 50 to 65 starts on PET-MAD, where later ones have 112."], "formation_energy_eV": {"reaction": "2 CH4(g) → CH2C* + 3 H2(g)", "rev-vdW-DF2": 1.34, "r²SCAN+rVV10": 1.42, "optB88-vdW": 1.41, "RPBE": 1.98, "range": "0.64 eV, 42% of their mean size (0.08 eV without RPBE)", "signs": "agree"}, "in_rev-vdW-DF2": {"bonded": "C to 3 Ir; C to 1 Ir", "bonds_to_the_slab_Å": {"C1–Ir(s)": [1.99, 2.03, 2.07], "C2–Ir(s)": [2.22]}, "own_bonds_Å": {"C1–C2": 1.42, "C2–H3": 1.09, "C2–H4": 1.09}, "bader_charge_e": -0.35, "bader_charges_e": {"C1": -0.4, "C2": -0.09, "H3": 0.07, "H4": 0.07}, "work_function_eV": {"clean": 5.53, "with_it": 5.23}, "d_band_centre_of_the_bonded_atoms_when_clean_eV": -2.03, "largest_move_of_a_slab_atom_Å": 0.13, "wavenumbers_cm-1": "179 269 390 451 518 671 896 962 1241 1406 3005 3088", "poses_and_their_eV_above_it_on_the_structures_mesh": [["C to 3 Ir; C to 1 Ir", 0.0], ["C to 3 Ir; C to 1 Ir", 0.03], ["C to 2 Ir; C to 1 Ir", 0.07], ["C to 3 Ir; C to 1 Ir", 0.13], ["C to 2 Ir", 0.55]], "structure_Å": "C1 0.00 0.00 1.01; C2 0.88 -0.39 2.05; H3 1.19 0.36 2.78; H4 0.89 -1.42 2.39; Ir(s) -0.72 -0.96 -0.63; Ir(s) -0.41 1.70 0.06; Ir(s) 1.84 -0.10 0.07"}, "run_times": ["a search for a fragment's poses with the learned potential PET-MAD (76 atoms): 189 s on 16 vCPUs (Intel Xeon).", "relaxations with a learned potential, and not DFT (76 atoms): 15 s on one shared H100.", "rev-vdW-DF2 relaxation of a slab, 6 runs (72 to 76 atoms): 37 to 261 s each on 16 vCPUs (AMD EPYC, Intel Xeon).", "rev-vdW-DF2 single point on a slab, with a search for lower electronic states, 3 runs (72 to 76 atoms): 23 to 427 s each on 16 vCPUs (AMD EPYC, Intel Xeon).", "r²SCAN+rVV10 single point on a slab, with a search for lower electronic states, 2 runs (72 to 76 atoms): 120 to 163 s each on 16 vCPUs (AMD EPYC).", "optB88-vdW single point on a slab, with a search for lower electronic states, 2 runs (72 to 76 atoms): 48 to 62 s each on 16 vCPUs (AMD EPYC).", "RPBE single point on a slab, with a search for lower electronic states, 2 runs (72 to 76 atoms): 37 to 50 s each on 16 vCPUs (AMD EPYC).", "rev-vdW-DF2 force constants of an adsorbate by finite differences in the DFT code (76 atoms): 640 s on 16 vCPUs (Intel Xeon)."]}